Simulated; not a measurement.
{"series": "Ir in conducting carbides, on a metal's site", "what_changes": "the host", "about": "These values are gathered from the members' own records, and the series may have further members that aren't given here. A pair of members is compared in the methods that have both. The methods disagree on it if two put it in opposite orders, each by more than any stated margin, and it's otherwise too close to tell if one is within that margin. Signs are counted likewise. A percentage is null where the mean size is within the margin. Agreement between methods doesn't show that they're right.", "quantities": [{"quantity": "the solution energy from the guest's element, with the replaced atom going to its own pure element, in eV", "methods_and_checks": [{"for": ["TiC (Ti site)", "Ti₂AlC (Al site)", "Ti₂AlC (Ti site)", "Ti₃SiC₂ (Ti site)", "V₂AlC (Al site)", "V₂AlC (V site)", "ZrC (Zr site)", "NbC (Nb site)", "Mo₂C (Mo site)", "hexagonal MoC (Mo site)", "HfC (Hf site)", "TaC (Ta site)", "Ta₂AlC (Al site)", "Ta₂AlC (Ta site)", "Ta₂C (Ta site)", "WC (W site)", "W₂C (W site)"], "about": "Calculated in the DFT code at 0 K, at r²SCAN's structures, which began from a learned potential's search. The other methods are single points. These solution energies haven't been checked against measurements."}, {"for": ["VC (V site)"], "about": "The other methods are single points. These solution energies haven't been checked against measurements."}], "members": [{"member": "TiC (Ti site)", "r²SCAN": 3.79, "PBEsol": 3.6, "RPBE": 3.53, "optB86b-vdW": 3.68}, {"member": "Ti₂AlC (Al site)", "r²SCAN": 0.45, "PBEsol": 0.62, "RPBE": 0.49, "optB86b-vdW": 0.52}, {"member": "Ti₂AlC (Ti site)", "r²SCAN": 1.26, "PBEsol": 1.11, "RPBE": 1.17, "optB86b-vdW": 1.15}, {"member": "Ti₃SiC₂ (Ti site)", "r²SCAN": 2.24, "PBEsol": 2.17, "RPBE": 2.11, "optB86b-vdW": 2.22}, {"member": "VC (V site)"}, {"member": "V₂AlC (Al site)", "r²SCAN": 0.03, "PBEsol": 0.05, "RPBE": -0.05, "optB86b-vdW": 0.02}, {"member": "V₂AlC (V site)", "r²SCAN": 1.42, "PBEsol": 1.46, "RPBE": 1.37, "optB86b-vdW": 1.41}, {"member": "ZrC (Zr site)", "r²SCAN": 4.67, "PBEsol": 4.49, "RPBE": 4.37, "optB86b-vdW": 4.5}, {"member": "NbC (Nb site)", "note": "Its own record lists a doubt.", "r²SCAN": 4.13, "PBEsol": 4.15, "RPBE": 4.0, "optB86b-vdW": 4.12}, {"member": "Mo₂C (Mo site)", "r²SCAN": 1.19, "PBEsol": 1.25, "RPBE": 1.19, "optB86b-vdW": 1.22}, {"member": "hexagonal MoC (Mo site)", "r²SCAN": 1.54, "PBEsol": 1.48, "RPBE": 1.5, "optB86b-vdW": 1.54}, {"member": "HfC (Hf site)", "r²SCAN": 4.66, "PBEsol": 4.52, "RPBE": 4.38, "optB86b-vdW": 4.51}, {"member": "TaC (Ta site)", "r²SCAN": 4.34, "PBEsol": 4.41, "RPBE": 4.24, "optB86b-vdW": 4.34}, {"member": "Ta₂AlC (Al site)", "r²SCAN": 0.28, "PBEsol": 0.39, "RPBE": 0.2, "optB86b-vdW": 0.31}, {"member": "Ta₂AlC (Ta site)", "r²SCAN": 2.02, "PBEsol": 2.04, "RPBE": 1.9, "optB86b-vdW": 1.95}, {"member": "Ta₂C (Ta site)", "PBEsol": 1.75, "RPBE": 1.81, "optB86b-vdW": 1.77}, {"member": "WC (W site)", "r²SCAN": 1.9, "PBEsol": 1.9, "RPBE": 1.87, "optB86b-vdW": 1.96}, {"member": "W₂C (W site)", "r²SCAN": 1.12, "PBEsol": 1.24, "RPBE": 1.12, "optB86b-vdW": 1.18}]}, {"quantity": "the migration barrier of the guest and a vacancy as a pair, along the easiest direction, in eV", "methods_and_checks": [{"for": ["TiC (Ti site)", "Ti₂AlC (Al site)", "V₂AlC (Al site)", "ZrC (Zr site)", "NbC (Nb site)", "Mo₂C (Mo site)", "hexagonal MoC (Mo site)", "HfC (Hf site)", "TaC (Ta site)", "Ta₂AlC (Al site)", "Ta₂C (Ta site)", "WC (W site)", "W₂C (W site)"], "about": "Calculated in the DFT code at 0 K, at r²SCAN's structures, which began from a learned potential's search. The other methods are single points. In compounds, activation energies were on average 51% off the measured ones, and 9 of 10 were too high. That misses our mark for the values."}, {"for": ["VC (V site)"], "about": "The other methods are single points. In compounds, activation energies were on average 51% off the measured ones, and 9 of 10 were too high. That misses our mark for the values."}], "members": [{"member": "TiC (Ti site)", "r²SCAN": 6.63, "PBEsol": 7.09, "RPBE": 6.43, "optB86b-vdW": 6.57}, {"member": "Ti₂AlC (Al site)", "r²SCAN": 0.96, "PBEsol": 0.97, "RPBE": 0.9, "optB86b-vdW": 0.89}, {"member": "VC (V site)"}, {"member": "V₂AlC (Al site)", "r²SCAN": 1.21, "PBEsol": 1.19, "RPBE": 1.08, "optB86b-vdW": 1.1}, {"member": "ZrC (Zr site)", "note": "Its own record lists a doubt.", "r²SCAN": 5.27, "PBEsol": 5.91, "RPBE": 5.15, "optB86b-vdW": 5.51}, {"member": "NbC (Nb site)", "note": "Its own record lists a doubt.", "r²SCAN": 4.34, "PBEsol": 4.27, "RPBE": 3.97, "optB86b-vdW": 4.2}, {"member": "Mo₂C (Mo site)", "r²SCAN": 2.68, "PBEsol": 2.8, "RPBE": 2.65, "optB86b-vdW": 2.7}, {"member": "hexagonal MoC (Mo site)", "r²SCAN": 3.52, "PBEsol": 3.66, "RPBE": 3.4, "optB86b-vdW": 3.56}, {"member": "HfC (Hf site)", "note": "Its own record lists a doubt.", "r²SCAN": 5.56, "PBEsol": 5.57, "RPBE": 5.25, "optB86b-vdW": 5.5}, {"member": "TaC (Ta site)", "r²SCAN": 4.68, "PBEsol": 4.89, "RPBE": 4.46, "optB86b-vdW": 4.75}, {"member": "Ta₂AlC (Al site)", "r²SCAN": 0.94, "PBEsol": 0.85, "RPBE": 0.8, "optB86b-vdW": 0.82}, {"member": "Ta₂C (Ta site)", "note": "Its own record lists a doubt.", "r²SCAN": 2.89, "PBEsol": 2.77, "RPBE": 2.7, "optB86b-vdW": 2.68}, {"member": "WC (W site)", "r²SCAN": 4.29, "PBEsol": 4.38, "RPBE": 4.03, "optB86b-vdW": 4.2}, {"member": "W₂C (W site)", "r²SCAN": 2.98, "PBEsol": 2.94, "RPBE": 2.89, "optB86b-vdW": 2.84}]}, {"quantity": "the activation energy at a fixed concentration of vacancies, in eV", "methods_and_checks": [{"for": ["TiC (Ti site)", "Ti₂AlC (Al site)", "V₂AlC (Al site)", "ZrC (Zr site)", "NbC (Nb site)", "Mo₂C (Mo site)", "hexagonal MoC (Mo site)", "HfC (Hf site)", "TaC (Ta site)", "Ta₂AlC (Al site)", "Ta₂C (Ta site)", "WC (W site)", "W₂C (W site)"], "about": "Calculated in the DFT code at 0 K, at r²SCAN's structures, which began from a learned potential's search. The other methods are single points. In compounds, activation energies were on average 51% off the measured ones, and 9 of 10 were too high. That misses our mark for the values."}, {"for": ["VC (V site)"], "about": "The other methods are single points. In compounds, activation energies were on average 51% off the measured ones, and 9 of 10 were too high. That misses our mark for the values."}], "members": [{"member": "TiC (Ti site)", "r²SCAN": 5.81, "PBEsol": 6.23, "RPBE": 5.6, "optB86b-vdW": 5.7}, {"member": "Ti₂AlC (Al site)", "r²SCAN": 0.62, "PBEsol": 0.61, "RPBE": 0.57, "optB86b-vdW": 0.58}, {"member": "VC (V site)"}, {"member": "V₂AlC (Al site)", "r²SCAN": 1.17, "PBEsol": 1.2, "RPBE": 1.09, "optB86b-vdW": 1.1}, {"member": "ZrC (Zr site)", "note": "Its own record lists a doubt.", "r²SCAN": 3.43, "RPBE": 3.28, "optB86b-vdW": 3.48}, {"member": "NbC (Nb site)", "note": "Its own record lists a doubt.", "r²SCAN": 4.03, "PBEsol": 4.01, "RPBE": 3.69, "optB86b-vdW": 3.94}, {"member": "Mo₂C (Mo site)", "r²SCAN": 2.19, "PBEsol": 2.35, "RPBE": 2.2, "optB86b-vdW": 2.26}, {"member": "hexagonal MoC (Mo site)", "r²SCAN": 2.97, "PBEsol": 3.15, "RPBE": 2.88, "optB86b-vdW": 3.03}, {"member": "HfC (Hf site)", "note": "Its own record lists a doubt.", "r²SCAN": 4.24, "RPBE": 3.94, "optB86b-vdW": 4.16}, {"member": "TaC (Ta site)", "r²SCAN": 4.28, "PBEsol": 4.52, "RPBE": 4.07, "optB86b-vdW": 4.37}, {"member": "Ta₂AlC (Al site)", "r²SCAN": 0.98, "PBEsol": 0.88, "RPBE": 0.85, "optB86b-vdW": 0.86}, {"member": "Ta₂C (Ta site)", "note": "Its own record lists a doubt.", "r²SCAN": 2.19, "PBEsol": 2.01, "RPBE": 2.01, "optB86b-vdW": 1.92}, {"member": "WC (W site)", "PBEsol": 3.72, "RPBE": 3.4, "optB86b-vdW": 3.54}, {"member": "W₂C (W site)", "r²SCAN": 2.5, "PBEsol": 2.49, "RPBE": 2.47, "optB86b-vdW": 2.42}]}, {"quantity": "the binding energy of the lowest pair of the guest and a vacancy, positive where they attract, in eV", "methods_and_checks": [{"for": ["TiC (Ti site)", "Ti₂AlC (Al site)", "V₂AlC (Al site)", "ZrC (Zr site)", "NbC (Nb site)", "Mo₂C (Mo site)", "hexagonal MoC (Mo site)", "HfC (Hf site)", "TaC (Ta site)", "Ta₂AlC (Al site)", "Ta₂C (Ta site)", "WC (W site)", "W₂C (W site)"], "about": "Calculated in the DFT code at 0 K, at r²SCAN's structures, which began from a learned potential's search. The other methods are single points. In compounds, activation energies were on average 51% off the measured ones, and 9 of 10 were too high. That misses our mark for the values."}, {"for": ["VC (V site)"], "about": "The other methods are single points. In compounds, activation energies were on average 51% off the measured ones, and 9 of 10 were too high. That misses our mark for the values."}], "members": [{"member": "TiC (Ti site)", "r²SCAN": 0.82, "PBEsol": 0.86, "RPBE": 0.83, "optB86b-vdW": 0.87}, {"member": "Ti₂AlC (Al site)", "r²SCAN": 0.35, "PBEsol": 0.36, "RPBE": 0.33, "optB86b-vdW": 0.31}, {"member": "VC (V site)"}, {"member": "V₂AlC (Al site)", "r²SCAN": 0.04, "PBEsol": -0.01, "RPBE": -0.01, "optB86b-vdW": 0.0}, {"member": "ZrC (Zr site)", "note": "Its own record lists a doubt.", "r²SCAN": 1.84, "RPBE": 1.87}, {"member": "NbC (Nb site)", "note": "Its own record lists a doubt.", "r²SCAN": 0.31, "PBEsol": 0.26, "RPBE": 0.28, "optB86b-vdW": 0.27}, {"member": "Mo₂C (Mo site)", "r²SCAN": 0.49, "PBEsol": 0.45, "RPBE": 0.44, "optB86b-vdW": 0.44}, {"member": "hexagonal MoC (Mo site)", "r²SCAN": 0.55, "PBEsol": 0.51, "RPBE": 0.52, "optB86b-vdW": 0.52}, {"member": "HfC (Hf site)", "note": "Its own record lists a doubt.", "PBEsol": 1.38, "RPBE": 1.31, "optB86b-vdW": 1.34}, {"member": "TaC (Ta site)", "r²SCAN": 0.4, "PBEsol": 0.38, "RPBE": 0.39, "optB86b-vdW": 0.38}, {"member": "Ta₂AlC (Al site)", "r²SCAN": -0.04, "PBEsol": -0.03, "RPBE": -0.05, "optB86b-vdW": -0.04}, {"member": "Ta₂C (Ta site)", "note": "Its own record lists a doubt.", "r²SCAN": 0.69, "PBEsol": 0.76, "RPBE": 0.69, "optB86b-vdW": 0.76}, {"member": "WC (W site)", "r²SCAN": 0.66, "PBEsol": 0.65, "RPBE": 0.63, "optB86b-vdW": 0.66}, {"member": "W₂C (W site)", "r²SCAN": 0.48, "PBEsol": 0.45, "RPBE": 0.43, "optB86b-vdW": 0.42}]}]}